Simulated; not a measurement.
{"material": "amorphous SiO₂/largely crystalline HfO₂ with an oxide layer of 75% Ac and 25% Eu", "family": "dipole layers between amorphous silica and largely crystalline hafnia", "design": {"dopant": "Eu", "codopant": "Ac", "share": 75}, "added_cations_1e14_per_cm2": {"Ac": 5.44, "Eu": 1.81}, "method": "Learned potentials made this structure. NEP89 quenched the two films, and PET-MAD relaxed them, and then, with every mass set to 25 u, melted the middle of the stack at 5000 K, held it at 3200 K for 4.5 ps, cooled it to 1400 K in 9 ps and then to 100 K, and relaxed it. r²SCAN in VASP at 420 eV (PAW, Γ point, dipole correction) then relaxed it for up to 12 steps, towards 0.12 eV/Å. Atoms tagged 0 stayed where the potentials put them, and those tagged 2 moved as one body. A threshold shift is the vacuum step of a blank, which is the same stack with a layer of HfO₂, less this stack's. The learned potential is poor for open 4f shells, so it melted Y in place of Eu, and only the DFT relaxation tells the two apart. There Eu is trivalent, with its 4f electrons held in the core, so their levels are left out of the gap. Our DFT code has no PAW file of Eu, Gd or Yb with 4f in the core, so VASP calculated these cells. The undoped ones are our DFT code's.", "check_against_measurements": "This method missed its check: for six elements, differences between mean shifts were 0.32 V off, where 0.25 was allowed and predicting no change gives 0.44. That supports a large change's direction, and not its size. The other quantities are unchecked. No measured shift was compared for Ac. No measured shift was compared for Eu.", "limits": "There is no silicon channel, gate metal or fixed charge, and the layer was put at the interface by hand. The potentials have no explicit long-range electrostatics. PET-MAD's energies favour large dipoles more than r²SCAN's do, so it probably exaggerates differences between layers. The slab's free faces can set its gap. The melt's height is fixed by an assumed volume for each oxide, which the added thickness mostly repeats.", "note": "This is one small glass. Its step scatters from glass to glass by 0.6 to 1.2 V, depending on the layer, so only the mean of many is a prediction. A state's shares are of its weight inside VASP's PAW spheres, and another division would give other shares.", "zero_of_the_shifts": "The blank only adds HfO₂ to HfO₂, which should shift nothing, yet its vacuum step lies 0.26 ± 0.05 V from that of the stack with no layer, for an unknown cause. So the zero of these shifts is unsure by about that much, and those from the blank were mostly more negative than the measured ones.", "threshold_shift_of_all_cells_V": {"mean": -0.591, "standard_error": 0.068, "cells": 127, "mean_from_the_stack_with_no_layer": -0.326}, "r2SCAN": {"vacuum_step_hafnia_less_silica_eV": -1.715, "slab_gap_eV": 3.778, "highest_filled_state_shares": {"O": 0.96, "Si": 0.01, "Hf": 0.0, "Ac": 0.03, "Eu": 0.0}, "lowest_empty_state_shares": {"O": 0.14, "Si": 0.0, "Hf": 0.86, "Ac": 0.0, "Eu": 0.0}, "threshold_shift_V": 0.165, "largest_force_left_eV_per_angstrom": 0.123, "dopants": {"Ac": {"effective_coordination_number": 5.53, "oxygen_bond_angstrom": 2.529, "share_of_its_oxygens_on_Si": 0.59, "share_of_its_oxygens_on_Hf": 0.45}, "Eu": {"effective_coordination_number": 5.69, "oxygen_bond_angstrom": 2.325, "share_of_its_oxygens_on_Si": 0.7, "share_of_its_oxygens_on_Hf": 0.2}}, "Si_O_Si_bridges": 40, "oxygens_on_one_Si": 16, "O_O_bonds": 0}, "structure_from_the_learned_potentials": {"cell_angstrom": [10.5, 10.5, 30.0], "elements": "O O Si O O O O O O O Si O O O Si Si O O Si Si O O Si Si O O Si O Si Si O Si Si Si Si Si O Si Si O Si O Si O O O O O Si O O O O O O Si O O O O O O O Si O O Si O O O O O Hf O O Hf O O O O O Hf Hf Hf O Hf O O O O Hf O O O Hf O O Hf Hf O O O O O O O Hf O O O Hf Hf Hf O O O O O O O O Hf O O O Hf Hf Hf O Hf O Hf O O Hf O O O O Hf Hf Hf O O Ac O Ac O Ac O O O O Ac O O O Eu O Ac Eu O Ac O", "tags": "01011101001011010000100101111100011100000000010100001111011111011111100021121221221111222221221111221121121221112112212122112112122221121122122111111111111111111111", "positions_angstrom": [[8.918, 8.432, 8.531], [8.866, 10.458, 13.155], [9.775, 1.052, 7.297], [5.814, 0.713, 13.973], [10.09, 6.113, 9.7], [5.271, 1.278, 11.379], [4.837, 8.443, 8.129], [2.118, 8.305, 12.798], [6.283, 1.078, 8.745], [0.777, 1.049, 6.71], [7.758, 5.344, 12.779], [5.702, 6.305, 5.701], [0.257, 0.905, 11.398], [4.748, 6.419, 10.066], [7.134, 6.383, 6.573], [10.286, 0.699, 12.951], [3.78, 4.45, 5.446], [2.109, 9.531, 5.585], [1.842, 8.138, 6.427], [5.511, 2.351, 8.099], [7.238, 6.32, 16.44], [2.535, 3.349, 7.4], [4.111, 5.93, 6.096], [9.562, 4.676, 10.248], [6.579, 3.515, 7.876], [10.203, 2.18, 13.618], [0.309, 1.783, 10.048], [3.667, 5.029, 12.084], [2.386, 9.645, 13.672], [9.441, 7.645, 9.917], [4.159, 5.885, 7.72], [8.142, 3.76, 7.599], [2.794, 3.078, 8.969], [10.241, 6.271, 14.141], [3.421, 5.643, 10.634], [1.255, 7.463, 11.709], [8.94, 2.442, 6.998], [2.239, 0.499, 6.283], [9.228, 8.556, 6.94], [8.087, 7.658, 6.171], [5.133, 6.892, 8.564], [8.111, 5.044, 6.573], [3.501, 2.99, 6.135], [4.367, 2.756, 9.168], [4.866, 2.257, 6.625], [0.21, 7.464, 15.1], [2.849, 6.98, 5.778], [7.265, 3.978, 13.467], [3.508, 9.333, 8.458], [3.264, 0.193, 7.564], [6.653, 6.576, 8.115], [2.259, 8.384, 7.996], [8.784, 4.864, 11.628], [2.292, 6.807, 10.699], [0.059, 3.374, 10.531], [4.671, 1.212, 12.893], [0.204, 7.961, 6.483], [2.628, 4.462, 9.808], [6.501, 9.638, 10.592], [8.258, 7.559, 10.955], [3.522, 0.038, 12.955], [8.373, 0.32, 16.385], [8.663, 4.085, 9.109], [5.53, 0.271, 10.082], [4.018, 10.084, 9.822], [6.41, 6.196, 12.618], [5.958, 7.245, 16.06], [1.853, 1.914, 9.564], [0.621, 6.258, 12.705], [9.102, 10.183, 6.688], [2.8, 1.732, 5.352], [9.939, 0.973, 8.917], [10.306, 8.135, 24.221], [5.018, 5.452, 21.004], [1.102, 2.445, 17.197], [6.806, 2.888, 24.223], [5.206, 2.942, 20.7], [1.559, 4.181, 24.595], [3.306, 1.412, 22.834], [0.291, 2.204, 19.858], [10.304, 9.387, 22.637], [3.306, 2.886, 24.221], [4.96, 1.579, 19.154], [10.204, 9.335, 20.356], [3.398, 5.165, 18.952], [10.046, 3.944, 20.606], [8.556, 1.742, 24.648], [3.306, 6.663, 22.836], [6.807, 6.662, 22.835], [8.554, 9.431, 24.595], [8.556, 5.55, 23.123], [1.572, 10.256, 20.827], [10.307, 6.665, 22.832], [1.555, 1.74, 24.646], [1.598, 1.222, 18.76], [3.004, 2.336, 19.679], [8.58, 0.031, 20.982], [1.494, 6.209, 19.163], [3.306, 8.136, 24.222], [5.056, 1.74, 24.647], [4.989, 7.565, 17.368], [0.24, 7.547, 19.845], [10.305, 1.414, 22.835], [8.336, 8.758, 19.207], [8.543, 5.324, 21.019], [5.056, 6.99, 24.647], [6.845, 4.177, 20.475], [6.805, 9.386, 22.639], [10.305, 4.137, 22.641], [10.402, 4.777, 18.756], [6.854, 9.507, 20.391], [7.025, 4.383, 17.152], [6.807, 8.135, 24.222], [8.827, 3.515, 16.782], [6.666, 8.642, 15.598], [5.052, 4.181, 24.596], [8.552, 4.182, 24.597], [3.361, 10.422, 18.772], [6.806, 1.413, 22.835], [5.329, 8.184, 20.342], [8.558, 6.99, 24.648], [5.056, 0.3, 23.122], [6.62, 2.951, 18.595], [0.046, 4.817, 14.844], [3.306, 4.136, 22.637], [3.475, 4.016, 20.609], [0.288, 4.191, 16.84], [1.555, 0.301, 23.12], [5.013, 0.162, 20.95], [5.056, 5.551, 23.123], [5.055, 9.43, 24.596], [8.554, 0.301, 23.122], [6.806, 4.135, 22.639], [6.415, 0.159, 18.785], [3.436, 9.36, 20.478], [1.554, 9.431, 24.593], [4.516, 1.742, 17.272], [8.37, 2.861, 20.506], [3.306, 9.385, 22.638], [10.306, 2.886, 24.223], [4.838, 6.614, 19.216], [1.555, 5.551, 23.123], [1.555, 6.99, 24.647], [6.493, 5.486, 18.866], [8.946, 8.643, 16.77], [0.106, 10.247, 18.549], [7.105, 8.66, 12.53], [2.92, 9.158, 15.129], [7.916, 1.958, 14.596], [2.823, 4.923, 14.65], [0.997, 10.452, 13.753], [2.954, 7.626, 19.549], [8.678, 6.376, 13.738], [4.849, 10.309, 16.256], [0.199, 8.319, 10.824], [4.883, 6.688, 14.996], [1.542, 5.019, 20.896], [2.6, 6.834, 15.471], [5.985, 3.721, 15.734], [1.749, 3.679, 13.044], [5.034, 4.7, 13.864], [1.456, 5.95, 17.143], [8.617, 1.432, 18.548], [4.002, 2.602, 13.355]]}, "structure_after_r2SCAN": {"cell_angstrom": [10.5, 10.5, 30.0], "elements": "O O Si O O O O O O O Si O O O Si Si O O Si Si O O Si Si O O Si O Si Si O Si Si Si Si Si O Si Si O Si O Si O O O O O Si O O O O O O Si O O O O O O O Si O O Si O O O O O Hf O O Hf O O O O O Hf Hf Hf O Hf O O O O Hf O O O Hf O O Hf Hf O O O O O O O Hf O O O Hf Hf Hf O O O O O O O O Hf O O O Hf Hf Hf O Hf O Hf O O Hf O O O O Hf Hf Hf O O Ac O Ac O Ac O O O O Ac O O O Eu O Ac Eu O Ac O", "tags": "01011101001011010000100101111100011100000000010100001111011111011111100021121221221111222221221111221121121221112112212122112112122221121122122111111111111111111111", "positions_angstrom": [[8.918, 8.432, 8.531], [8.846, 10.506, 13.18], [9.775, 1.052, 7.297], [5.724, 0.784, 13.912], [10.092, 6.145, 9.661], [5.27, 1.32, 11.314], [4.837, 8.443, 8.129], [2.087, 8.324, 12.824], [6.283, 1.078, 8.745], [0.777, 1.049, 6.71], [7.661, 5.398, 12.638], [5.702, 6.305, 5.701], [0.238, 0.953, 11.408], [4.708, 6.428, 10.051], [7.134, 6.383, 6.573], [10.256, 0.749, 12.963], [3.78, 4.45, 5.446], [2.109, 9.531, 5.585], [1.842, 8.138, 6.427], [5.511, 2.351, 8.099], [7.208, 6.514, 16.44], [2.535, 3.349, 7.4], [4.111, 5.93, 6.096], [9.574, 4.71, 10.218], [6.579, 3.515, 7.876], [10.165, 2.236, 13.616], [0.304, 1.798, 10.045], [3.534, 5.152, 12.094], [2.388, 9.727, 13.613], [9.415, 7.664, 9.928], [4.159, 5.885, 7.72], [8.142, 3.76, 7.599], [2.794, 3.078, 8.969], [10.101, 6.38, 14.084], [3.356, 5.697, 10.614], [1.221, 7.52, 11.691], [8.94, 2.442, 6.998], [2.239, 0.499, 6.283], [9.228, 8.556, 6.94], [8.087, 7.658, 6.171], [5.133, 6.892, 8.564], [8.111, 5.044, 6.573], [3.501, 2.99, 6.135], [4.367, 2.756, 9.168], [4.866, 2.257, 6.625], [-0.001, 7.629, 15.01], [2.849, 6.98, 5.778], [7.148, 3.996, 13.251], [3.508, 9.333, 8.458], [3.264, 0.193, 7.564], [6.653, 6.576, 8.115], [2.259, 8.384, 7.996], [8.789, 4.898, 11.588], [2.239, 6.877, 10.647], [0.068, 3.403, 10.499], [4.612, 1.257, 12.798], [0.204, 7.961, 6.483], [2.618, 4.476, 9.793], [6.491, 9.636, 10.566], [8.246, 7.533, 10.968], [3.468, 0.075, 12.78], [8.088, 0.487, 16.402], [8.663, 4.085, 9.109], [5.526, 0.268, 10.065], [3.999, 10.089, 9.817], [6.31, 6.253, 12.517], [5.908, 7.4, 16.009], [1.851, 1.916, 9.562], [0.547, 6.344, 12.688], [9.102, 10.183, 6.688], [2.8, 1.732, 5.352], [9.939, 0.973, 8.917], [10.13, 8.428, 24.152], [4.844, 5.771, 20.957], [0.931, 2.665, 17.226], [6.63, 3.181, 24.155], [5.032, 3.267, 20.644], [1.383, 4.474, 24.526], [3.13, 1.705, 22.765], [0.164, 2.518, 19.88], [10.128, 9.68, 22.569], [3.13, 3.179, 24.153], [4.795, 1.877, 19.098], [10.023, 9.612, 20.301], [3.261, 5.47, 18.888], [9.892, 4.253, 20.536], [8.38, 2.035, 24.579], [3.13, 6.956, 22.767], [6.631, 6.955, 22.766], [8.378, 9.724, 24.527], [8.38, 5.843, 23.054], [1.41, 10.552, 20.802], [10.131, 6.958, 22.763], [1.379, 2.033, 24.577], [1.455, 1.494, 18.79], [2.856, 2.663, 19.612], [8.405, 0.336, 20.945], [1.366, 6.505, 19.085], [3.13, 8.429, 24.154], [4.88, 2.033, 24.578], [5.021, 7.859, 17.343], [0.12, 7.873, 19.698], [10.129, 1.707, 22.766], [8.182, 9.017, 19.235], [8.365, 5.627, 20.977], [4.88, 7.283, 24.579], [6.678, 4.46, 20.406], [6.629, 9.679, 22.57], [10.129, 4.43, 22.572], [10.303, 5.072, 18.719], [6.689, 9.798, 20.343], [6.94, 4.589, 17.121], [6.631, 8.428, 24.154], [8.749, 3.776, 16.828], [6.604, 8.741, 15.4], [4.876, 4.474, 24.527], [8.376, 4.475, 24.529], [3.189, 10.714, 18.768], [6.63, 1.706, 22.767], [5.168, 8.484, 20.287], [8.382, 7.283, 24.579], [4.88, 0.593, 23.054], [6.455, 3.216, 18.566], [-0.037, 4.971, 14.841], [3.13, 4.429, 22.569], [3.316, 4.333, 20.536], [0.194, 4.422, 16.821], [1.379, 0.594, 23.051], [4.833, 0.455, 20.924], [4.88, 5.844, 23.054], [4.879, 9.723, 24.527], [8.378, 0.594, 23.054], [6.63, 4.428, 22.571], [6.234, 0.433, 18.768], [3.278, 9.641, 20.421], [1.378, 9.724, 24.525], [4.358, 1.979, 17.237], [8.222, 3.193, 20.426], [3.13, 9.678, 22.57], [10.13, 3.179, 24.155], [4.704, 6.915, 19.154], [1.379, 5.844, 23.054], [1.379, 7.283, 24.579], [6.313, 5.736, 18.812], [8.842, 8.806, 16.723], [-0.053, 10.539, 18.547], [7.056, 8.706, 12.566], [2.971, 9.298, 15.062], [7.836, 2.095, 14.514], [2.749, 4.934, 14.675], [0.992, 10.517, 13.739], [2.828, 7.922, 19.461], [8.544, 6.392, 13.667], [4.89, 10.503, 16.246], [0.167, 8.378, 10.81], [4.813, 6.713, 15.054], [1.393, 5.36, 20.856], [2.479, 6.95, 15.306], [6.054, 3.806, 15.673], [1.654, 3.718, 13.025], [4.962, 4.742, 13.818], [1.319, 6.21, 17.088], [8.478, 1.688, 18.488], [3.908, 2.639, 13.229]]}, "run_times": ["melt and quench of 2 cells with the learned potential PET-MAD, 64 runs (164 atoms): 3,180 to 7,196 s each on 4 vCPUs (AMD EPYC).", "r²SCAN relaxation in VASP, 128 runs (164 atoms): 1,221 to 12,076 s each on 16 vCPUs (AMD EPYC, Intel Xeon).", "HSE06 single point in VASP, 4 runs (164 atoms): 1,514 to 2,201 s each on 16 vCPUs (AMD EPYC)."]}